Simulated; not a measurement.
{"formula": "La2Pd3In5", "space_group": "Cmc2_1", "property": "orbital make-up of the electronic states", "method": {"name": "r²SCAN, with Löwdin's projections of the states", "program": "our DFT code", "known_error": "In our tests on 61 crystals, our DFT code and VASP agreed within 0.05 eV on a centre and 1 point on a share nine times in ten, but another choice of orbitals often changes a share by 10 to 60% of itself, and typically moves a centre by 0.1 eV, or by 0.3 for an early metal's d and 0.7 for a metal's p."}, "notes": ["Our DFT code projects the states on free atoms' orbitals, made orthogonal by Löwdin's method, and our own script averages over energy, so counts and shares are approximate.", "A shell's centre is the mean energy of the middle 80% of its filled states, over all its element's atoms, and its marks are the means around their 10% and 90% points. Its count includes its share of the bonds, so a formally empty shell has one too.", "Energies are from the Fermi level, and states are counted down to −12 eV, or −17 for La 5d, In 5s and In 5p. A shell may have gaps between its marks, so its centre is a mean and needn't be a level. Weight in a distant band can pull a mark far out, and the centre too.", "Densities of states are of both spins, and are converged to about 5%, except beside narrow peaks and in dips. Those at the Fermi level are averaged over about 0.1 eV, so beside a steep edge they take in its tail.", "The rest of the states lies in shells that aren't named, such as most elements' outer s, or in no orbital, as between the atoms. Most metals' empty p shells aren't projected on, so their neighbours' counts and shares take in part of that weight.", "The d shell of La is wide enough to take in part of the neighbours' states, so its weight in the filled states and at the Fermi level can be too high.", "The f shell of La is empty in the free atom, so its count is mixed in from other states, and its weight in the filled states and at the Fermi level depends much on the projection.", "These states are calculated without spin–orbit coupling, which would split In 5p."], "structure": {"cell": {"a": 4.629, "b": 26.731, "c": 7.411}, "sites": [["La", "4a", 0, 0.0245, 0], ["La", "4a", 0, 0.3255, 0.0782], ["Pd", "4a", 0, 0.1084, 0.7617], ["Pd", "4a", 0, 0.2717, 0.5917], ["Pd", "4a", 0, 0.4517, 0.7858], ["In", "4a", 0, 0.0982, 0.3798], ["In", "4a", 0, 0.2061, 0.8884], ["In", "4a", 0, 0.2095, 0.2883], ["In", "4a", 0, 0.3739, 0.5292], ["In", "4a", 0, 0.4481, 0.168]], "relaxed_in": "r²SCAN", "starting_structure": "a calculated one from the Alexandria database"}, "values": {"filled_shells": {"La 5d": {"electrons_per_atom": 2.2, "centre_eV": -2.37, "lower_mark_eV": -6.0, "upper_mark_eV": -0.3}, "La 4f": {"electrons_per_atom": 0.2, "centre_eV": -1.65, "lower_mark_eV": -4.0, "upper_mark_eV": -0.2}, "Pd 4d": {"electrons_per_atom": 9.3, "centre_eV": -3.19, "lower_mark_eV": -4.2, "upper_mark_eV": -2.2}, "In 5s": {"electrons_per_atom": 1.1, "centre_eV": -5.53, "lower_mark_eV": -7.7, "upper_mark_eV": -1.6}, "In 5p": {"electrons_per_atom": 2.0, "centre_eV": -2.58, "lower_mark_eV": -6.2, "upper_mark_eV": -0.4}}, "states_at_the_fermi_level_per_eV_per_atom": 0.54, "mean_states_per_eV_per_atom_in_ranges_from_the_fermi_level": {"−1.5 to 0 eV": 0.53, "−0.3 to 0 eV": 0.58, "0 to 0.3 eV": 0.46, "0 to 1.5 eV": 0.39}, "shares_at_the_fermi_level_percent": {"In 5p": 45, "La 5d": 29, "Pd 4d": 10, "In 5s": 6, "La 4f": 4, "the rest": 6}, "states_at_the_fermi_level_per_eV_per_atom_of_its_element": {"La 5d": 0.79, "La 4f": 0.098, "Pd 4d": 0.19, "In 5s": 0.062, "In 5p": 0.49}}, "ground_state": {"method": "r²SCAN", "program": "our DFT code", "energy_above_hull_meV_per_atom": 4, "magnetic_order": "none"}, "notes_on_the_results": {"notes": ["Within 1.5 eV of the Fermi level the density of states, per eV and atom and averaged over about 0.1 eV, is highest (0.64) at the upper end of that range. Within 1.5 eV of the Fermi level it is lowest (0.24) at +1.20 eV."]}, "run_times": {"this_property": ["Our DFT code, r²SCAN single point with density of states (20 atoms, 320 k-points, 2,025-point k-mesh for the density of states): 5.3 min on 16 vCPUs (AMD EPYC)."]}}